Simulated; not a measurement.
{"formula": "ErRh3Si2", "space_group": "Imma", "property": "surface energy and work function", "of": {"face": "(0 1 1)", "termination": "half a plane of Rh, with Er at 0.23 Å beneath it as cut"}, "method": {"name": "r²SCAN on a slab", "program": "our DFT code", "known_error": "In our r²SCAN tests, work functions were 0.2 eV too low on average and up to 0.7 (37 faces of 16 crystals), and five elements' mean surface energies within 21% of measurement; compounds' are untested."}, "notes": ["The surface stress is rough: in our test on one face of a metal, it went from 0.8 to 1.9 N/m with the mesh and the thickness.", "The cut leaves half of one plane on each side, and a face that ends in a whole plane can have very different values.", "The cut breaks 30.6 Er–Rh (3.03 to 3.54 Å), 15.3 Er–Si (3.17 to 3.18 Å), 10.2 Rh–Rh (2.76 to 2.80 Å), 10.2 Rh–Si (2.39 to 2.42 Å), 5.1 Er–Er (3.60 Å) and 2.6 Si–Si (2.59 Å) bonds per nm², for the two new faces together.", "The slab is bare and stoichiometric. A learned potential (PET-OMat) chose its cut and starting positions, from which r²SCAN relaxed it. A reconstruction may have been missed, and no other thickness was tried.", "The remaining notes are on the crystal's structure and ground state.", "Er is calculated as trivalent, with its 4f electrons held in the core, so their moment and levels are left out. Its PAW file is pslibrary's, regenerated with an added f projector that was set by agreement with VASP."], "caution": "The crystal's structure or ground state is in some doubt; see the notes after the results.", "structure": {"cell": {"a": 7.124, "b": 9.522, "c": 5.503}, "sites": [["Er", "4e", 0, 0.25, 0.7006], ["Rh", "4c", 0.25, 0.25, 0.25], ["Rh", "8f", 0.2861, 0, 0], ["Si", "8h", 0, 0.078, 0.193]], "relaxed_in": "r²SCAN", "starting_structure": "a calculated one from the Materials Project", "slab": {"atoms": 72, "thickness_A": 14.3, "surface_cell": {"a": 7.12, "b": 11.0, "gamma": 90.0}}}, "values": {"surface_energy_J_per_m2": 2.1, "work_function_eV": 3.2, "tensile_surface_stress_averaged_over_directions_N_per_m": 1.2, "outer_atoms_move_out_from_slab_middle_A": {"Rh": -0.05}}, "ground_state": {"method": "r²SCAN", "program": "our DFT code", "energy_above_hull_meV_per_atom": 0, "magnetic_order_without_4f_moments": "none"}, "notes_on_the_results": {"notes": ["Another cut of this face gives 2.1 J/m², as the mean of its two sides.", "The remaining notes are on the crystal's structure and ground state.", "Learned potentials relaxed some other structures of this formula and put them higher, and DFT didn't calculate them, so one may still be lower."]}, "run_times": {"this_property": ["The learned potential PET-OMat, first guess at the structure, which DFT may not use (12 atoms): 11 s on 4 vCPUs (Intel Xeon).", "The learned potential PET-OMat, screening and relaxations of candidate slabs, 3 runs (at most 112 atoms): from 54 s (1 face) to 4.2 min (12 faces) on 16 vCPUs (Intel Xeon), summing to 6.1 min.", "Our DFT code, r²SCAN relaxation in a fixed cell, 7 runs (cell with vacuum): from 61 s (36 atoms, 36 k-points, 6 steps) to 3.5 min (48 atoms, 28 k-points, 8 steps) on 16 vCPUs (AMD EPYC), summing to 13 min.", "Our DFT code, r²SCAN single point, 14 runs: from 21 s (12 atoms, 1,215 k-points) to 3.1 min (72 atoms, 45 k-points, cell with vacuum) on 16 vCPUs, summing to 19 min.", "Together these used 10 vCPU-hours.", "These runs were for 7 cuts of its faces together."]}}